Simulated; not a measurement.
{"formula": "CoNi2", "space_group": "C2/m", "property": "magnetic ground state among collinear orders", "method": {"name": "r²SCAN", "program": "dft", "known_error": "On metals of V to Ni other than oxides and halides in our tests, it told rightly whether a magnet has a net moment or is an antiferromagnet in 82 of 96, made strong magnets' net moments 14% too large on average, and gave moments to 13 of 22 that have no magnetic order. Its competing phases and elements may have used any of our builds. Put on one zero, their energies agreed within 0.13 meV per atom in nine of ten, but about one magnetic run in fifty ended in another state."}, "notes": ["The moments are spins alone, and a site's is that within a sphere whose radius is about 0.4 of its atom's shortest bond.", "A label such as Ni1 counts that element's sites, in the structure's order.", "Moments that are too large can reverse the polarisation's sign, as they do in iron.", "r²SCAN puts the magnetic metals Cr, Fe and Co too low in energy beside many of their compounds, so one that has been made can seem unstable, most of all where that element is among its competing phases.", "In our tests r²SCAN made most magnetic metals' net moments too large, a few by over half. A weak moment can be several times too large, and even a large one may not be real."], "caution": "Some of these results are doubtful; see the notes after them.", "values": {"magnetic_order": "ferromagnetic", "kind_of_order_is_decided_in_this_method": true, "net_moment_μB_per_formula_unit": 3.25, "magnetisation_T": 1.2, "site_moments_μB": {"Co": 1.99, "Ni1": 0.77, "Ni2": 0.76}, "spin_polarisation_at_fermi_level_percent": -67, "list_of_orders": [{"order": "parallel spins", "energy_meV_per_magnetic_atom": 0}, {"order": "spins opposed in none of the Co–Co pairs at 2.42 Å, all of the Ni1–Ni1 pairs at 2.43 Å and none of the Ni2–Ni2 pairs at 2.44 Å (0.4 to 0.7 μB on Ni)", "energy_meV_per_magnetic_atom": 74}, {"order": "spins opposed in none of the Co–Co pairs at 2.42 Å, none of the Ni1–Ni1 pairs at 2.43 Å and all of the Ni2–Ni2 pairs at 2.44 Å (0.3 to 0.7 μB on Ni)", "energy_meV_per_magnetic_atom": 101}, {"order": "spins opposed in all of the Co–Co pairs at 2.42 Å, none of the Ni1–Ni1 pairs at 2.43 Å and none of the Ni2–Ni2 pairs at 2.44 Å (0.5 μB on Ni)", "energy_meV_per_magnetic_atom": 150}]}, "structure": {"cell": {"a": 7.703, "b": 3.503, "c": 4.915, "beta": 107.06}, "sites": [["Co", "4i", 0.1688, 0, 0.0823], ["Ni", "4i", 0.1682, 0, 0.583], ["Ni", "4i", 0.499, 0, 0.2483]], "relaxed_in": "r²SCAN", "starting_structure": "a calculated one from the Alexandria database"}, "ground_state": {"method": "r²SCAN", "program": "dft", "energy_above_hull_meV_per_atom": 15}, "notes_on_the_results": {"notes": ["By their coarse meshes of k-points, the list's energies can be several meV off.", "The polarisation is averaged over about 0.1 eV, and is negative since it favours the minority spin.", "Another structure of this formula, one from Alexandria in space group Immm, lies 9 meV per atom below the crystal.", "This is the lowest state found from 34 collinear starts. The list's distances and energies, per Co or Ni atom, are from rougher runs with fewer k-points, on the structure relaxed from parallel spins. With the two compared states relaxed and with the full k-points, the best other state lies 72 meV per Co or Ni atom higher. The list leaves out further states, from +128 up."]}}